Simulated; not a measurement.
{"formula": "AgGa2AsSe2", "space_group": "I-4m2", "property": "point defect", "of": {"defect": "Ag vacancy"}, "method": {"name": "r²SCAN+rVV10 supercell at one k-point, searched from several starting structures in PBEsol, corrected for its size, and set against HSE06's band edges", "program": "VASP 6.6.1, with our DFT code for the band edges and the permittivity, and pydefect 0.10.1 for the correction", "known_error": "This sort of defect wasn't checked systematically, but donors' levels deeper than 0.1 eV were 0.4 eV from measured ones on average, and anion vacancies' 0.6 eV; formation energies were 0.5 eV off for Schottky and Frenkel pairs, nearly all in halides, and a like calculation of neutral oxygen vacancies was 0.8 eV off."}, "notes": ["The remaining notes are on the crystal's structure and ground state.", "r²SCAN+rVV10 puts Cu's and Ag's filled d levels too high, so such a compound's gap is typically 0.6 to 1.1 eV too narrow, and can close."], "caution": "Some of these results are doubtful; see the notes after them.", "values": {"host_band_gap_eV": 0.92, "stable_charges": [0, -1], "further_charges_may_be_stable": true, "transition_levels": [{"charges": "0/-1", "above_valence_band_eV": null, "below_conduction_band_eV": null}], "formation_energy_with_fermi_level_at_valence_band_top_eV": {"0": null, "-1": 0.69}, "formation_energy_with_fermi_level_in_mid_gap_eV": 0.23, "growth_for_these_energies": {"favours_the_defect": "most", "chemical_potentials_from_elements_at_0_K_eV": {"Ag": -0.04}, "in_equilibrium_with": ["the phases into which the crystal would decompose, in its place", "elemental As", "solid GaAs from the Materials Project", "solid AgGaSe₂ from the Materials Project", "solid Ga₂Se₃ from the Materials Project"]}, "opposite_growth": {"chemical_potentials_from_elements_at_0_K_eV": {"Ag": 0.0}, "in_equilibrium_with": ["the phases into which the crystal would decompose, in its place", "elemental Ag"], "adds_to_formation_energy_eV": 0.04}}, "structure": {"cell": {"a": 3.963, "c": 18.236}, "sites": [["Ag", "2a", 0, 0, 0], ["Ga", "4e", 0, 0, 0.3273], ["As", "2c", 0, 0.5, 0.25], ["Se", "4f", 0, 0.5, 0.5946]], "relaxed_in": "r²SCAN+rVV10", "starting_structure": "a calculated one, made by putting other elements into a structure from the Materials Project or the Crystallography Open Database and relaxing it with the learned potential PET-OMat"}, "ground_state": {"method": "r²SCAN+rVV10", "program": "our DFT code", "energy_above_hull_meV_per_atom": 24, "magnetic_order": "none"}, "notes_on_the_results": {"notes": ["Charges from +1 to −1 were calculated, in a supercell of 54 atoms whose images lie 11.9 Å apart. There, at one mean-value k-point, away from Γ, VASP relaxed six defect structures with PBEsol, and then, with r²SCAN+rVV10, the best at each charge that the defect held. A relaxation stops, often at its first step in the second functional, once it is predicted to gain under 4 meV more in the first or 8 meV in the second, and that gain is counted. One that runs out of steps may have up to 50 meV left. The size correction (after Kumagai and Oba) uses a static permittivity of 9.8 to 11.4 by axis, from our DFT code's perturbation theory with r²SCAN. That functional gives this crystal a direct gap of only 0.40 eV, so the permittivity is a rough one, from a coarse k-mesh that avoids the points of high symmetry.", "Aligned by the mean electrostatic potential, HSE06's valence-band top lies 0.29 eV below r²SCAN+rVV10's, and its conduction-band bottom 0.28 eV above r²SCAN+rVV10's, whose gap is 0.34 eV with the supercell's settings. Unless it is said below, a deep level stays put while those edges move, so its depth changes by that edge's shift.", "The level (0/−1) isn't settled: at a charge of 0, the search for a trapped hole found only one that has at most a quarter of its orbital on any one atom, and whose depth this method can't give. It isn't known whether the defect can turn positive.", "At a charge of −1, its 4 nearest Se (at first 2.63 Å away) move about 0.2 Å inwards.", "These energies put the crystal 24 meV per atom above its competing phases of other formulas, which is within the functional's error, so it is taken as level with them, which narrows the chemical potentials' range or fixes them.", "These further numbers aren't settled. At a charge of 0 the search for a trapped hole found one that is bound by 0.15 eV, but only 18% of it lies on its leading atom. The distortion that traps the hole costs 0.15 eV, so that its light would peak at 0.62 eV.", "These numbers aren't settled, and are only for information. With the Fermi level at the valence-band top, the formation energy came out at 0.64 eV or less at a charge of 0. A bound isn't a run's energy, but that of the next charge with a weakly bound carrier added.", "With the Fermi level less than 0.22 eV below the conduction-band bottom its energy is below zero, so it would form until it had pushed the Fermi level back."]}, "run_times": {"this_property": ["Our DFT code, r²SCAN single point, 2 runs (6 atoms): 11 s (256 k-points) and 16 s (64 k-points) on 4 vCPUs.", "Our DFT code, r²SCAN single point with band energies, 4 runs (6 atoms): from 9 s (243 k-points, bands at 3 k-points) to 15 s (243 k-points, bands at 87 k-points) on 4 vCPUs, summing to 43 s.", "Our DFT code, HSE06 single point, 2 runs (6 atoms, 147 k-points): 32 to 40 s each on 16 vCPUs (AMD EPYC).", "Our DFT code, r²SCAN DFPT permittivity and Born charges with their ground state (6 atoms, 64 k-points): 4.3 min on 4 vCPUs (AMD EPYC).", "Our DFT code, r²SCAN DFPT Γ-point phonons with their ground state (6 atoms, 64 k-points): 12 min on 4 vCPUs (AMD EPYC).", "pydefect, finite-size charge corrections, 9 runs: 2 to 3 s each on 4 vCPUs (AMD EPYC), summing to 26 s.", "Its runs, timed or not, include those on the perfect crystal, and any on an element, but not those behind its hull of competing phases."]}}